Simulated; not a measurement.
{"property": "core-level binding energies and their shifts (XPS)", "surface": "GaN(10-10), with one NH₂ on each top Ga and one H on each top N", "species": "What this step leaves on the surface.", "step": "First ligand exchange, on GaN(10-10), with one NH₂ on each top Ga and one H on each top N: HfCl₄ binds at N–H and loses Cl as HCl", "equation": "N–H* + HfCl₄ → N–HfCl₃* + HCl", "notation": "A star marks what is bound to the surface.", "molecules": ["HfCl₄, hafnium tetrachloride", "HCl, hydrogen chloride"], "structure_from": "r²SCAN+rVV10 in our DFT code relaxed it, after a search with a learned potential. In that functional the step's energy is -0.68 eV, where a negative one is downhill. That doesn't show that the step occurs, and the product may have lower forms.", "series": ["Core levels after a step on several surfaces: HfCl₄ binds at X–H and loses Cl as HCl, changing the surface", "Core levels after a step on GaN(10-10), with one NH₂ on each top Ga and one H on each top N: MCl₄ binds at N–H and loses Cl as HCl, changing the central atom M", "Core levels after a step on GaN(10-10), with one NH₂ on each top Ga and one H on each top N: HfL₄ binds at N–H and loses L as HL, changing the ligand L"], "slab": "The slab was cut from the bulk crystal, with 4 bilayers and the same ending on its back. That and the lowest 2 bilayers are held. The best arrangements from annealing with the learned potential PET-MAD-S were at most 0.01 eV lower in DFT. Here its cell has 48 Ga, 60 N, 35 H, Hf and 3 Cl in all, on 0.99 nm², which makes 1.01 of the added species per nm².", "definition": "A binding energy is the energy that takes one electron out of that atom's core shell, with the other electrons relaxed and the nuclei held, as in the main line of an X-ray photoelectron spectrum (XPS). It counts from the clean face's vacuum level, with the substrate's own lines held where they are on the clean face, as spectra are aligned in practice. A measured spectrum counts from the sample's Fermi level, and so lies several eV lower, so it's the distances between the lines here, the substrate's included, that compare with one. A shift is this line less the other, so that a positive one is a higher binding energy. Its initial-state part is the change in the depth of the shell's Kohn–Sham level without a hole, and its final-state part is the rest, which is negative where the hole is better screened. Satellites, multiplets and vibrations are left out.", "method": "Plane-wave PAW DFT in VASP 6.6.1, in r²SCAN, HSE06 and PBEsol, all on that one structure, with a cutoff of 450 eV, real-space projectors, Gaussian smearing of 0.05 eV, the Γ point, and the Coulomb kernel cut off across the vacuum. The PAW files are Ga_d, N_GW, H, Hf_sv_GW and Cl_GW. Each energy is the difference of two self-consistent total energies, with and without the hole (ΔSCF). The hole is spherical and has no spin, and the rest of the core is frozen. The runs have no spin. The electron leaves the slab. Our own classical correction turns the thin slab, with a hole in every cell, into a thick solid with one hole. It treats the hole as a charge in a layered dielectric (after Komsa and Pasquarello, Phys. Rev. Lett. 110, 095505, 2013), whose permittivity is the slab's own answer to a field in r²SCAN. With a hole the bands' fillings are held, with few or no empty bands, so VASP's warnings of too few bands and of their order are expected. The energy is minimised until a step gains under 3 meV, or for at most 16 steps (twice, if those still gain over 30), in PBEsol from the ground state's orbitals, and then in each other functional from the last one's. That aims at the state which grows out of the ground state, though where the hole pulls an empty level down, electrons can drift into it. Charges are Bader's, from critic2, and count the hole's own. They're only a rough guide to a shift, since a hole makes its atom's basin swell, and the border between two atoms of one element moves easily. So a species' gain of Bader electrons overstates what the hole draws from the slab, most of all where its atom is bonded to the surface. A bond here is a distance within about 0.4 Å of the sum of two covalent radii.", "scale": "The calculation gives only differences, so each functional is made to match one measured line of each element, which no shift depends on: Hf 4f7/2 at 14.2 eV from the Fermi level in hafnium (as given by the X-Ray Data Booklet), with HSE06 made to match r²SCAN on HfCl4 gas instead; Cl 2p3/2 at 207.39 eV in HCl gas (as given by Beach, 1985); N 1s at 405.52 eV in NH3 gas (as given by Jana and Herbert, 2023); Ga 2p3/2 at 1116.4 eV from the Fermi level in gallium (as given by the X-Ray Data Booklet), with HSE06 made to match r²SCAN on GaMe3 gas instead. ", "known_errors": "Our lab check was on OH, water and small molecules on oxides, half of them on TiO₂. r²SCAN missed 14 measured shifts between two lines of one element in one sample by 0.30 eV on average, or 11% of their mean size (HSE06 by 0.31 eV and PBEsol by 0.29 eV), and by 1.1 at most, and had the right sign in 14 of the 14 of 0.2 eV or more. It missed 4 distances between lines of unlike elements by 0.34 eV on average, or 0.16% (HSE06 by 0.26 eV and PBEsol by 0.53 eV), and by 0.5 at most. That met our own marks. It had no case like this one, with such a species on this sort of substrate, so these values' errors may be larger. A transition metal's own line in a compound is less sure: r²SCAN missed 6 measured shifts of Ti, Cr, Fe and Co between gases by 0.45 eV on average, or 18% (HSE06 by 0.30 eV). The scale of Hf and Ga is set in a metallic crystal, and carries over to other materials less well. On such scales r²SCAN's binding energies of gases were off from measurements by -0.1 to +0.1 eV for Sn, -1.2 to -0.3 eV for Ti, -1.1 to -0.3 eV for Cr, +0.3 to +0.4 eV for Fe and +0.2 to +0.9 eV for Co (at most 0.3%), and no other element was tested. A distance between such a line and another element's has that error too, and shifts between like compounds should be surer. On the molecules by which we chose the PAW files, r²SCAN's shifts differed on average from those of all-electron PySCF, whose whole core relaxes, by 0.04 eV for Hf (2%; 3 molecules; 0.25 eV in the final-state part alone), 0.09 eV for Cl (3%; 7 molecules; 0.03 eV in the final-state part alone), 0.04 eV for N (1%; 8 molecules; 0.02 eV in the final-state part alone) and 0.04 eV for Ga (2%; 4 molecules; 0.29 eV in the final-state part alone). In tests on a few insulators and semiconductors, a line moved by 0.03 eV on average and 0.16 at most with the holes twice as far apart, at the same coverage (21 holes, in PBEsol); by 0.03 eV on average and 0.10 at most with a thicker slab (9 holes, in PBEsol); by 0.01 eV on average and 0.08 at most with a finer k-mesh (15 holes, in PBEsol); by 0.03 eV on average and 0.13 at most with a cutoff of 600 eV and exact projectors (9 holes, in r²SCAN). Between our thin slabs of one compound, the distance of the substrate's own lines from each other varies by up to about 0.4 eV (0.7 in SrTiO₃). No shift of a surface species from a free molecule was checked against measurements, and such a one also has the error of the face's vacuum level. The lines are for this coverage, and include the field of the species in the other cells. In three PBEsol tests outside metals, a quarter of the coverage moved a line by 0.14 to 0.37 eV, or 14 to 27% of the species' change to the vacuum level. A line also depends on its structure: bonds 0.02 Å shorter moved one molecule's Hf 4f by 0.22 eV.", "substrate": {"about": "Its own lines are of a hole on one atom near the clean slab's middle, which is only 6 Å under its outermost atoms, moved by their initial-state shifts to the mean of that element's atoms there.", "binding_energy_eV": {"Ga 2p3/2": {"r²SCAN": 1121.02, "HSE06": 1121.1, "PBEsol": 1120.82}, "N 1s": {"r²SCAN": 401.07, "HSE06": 401.18, "PBEsol": 401.23}}, "electronic_permittivity_in_the_slab's_middle_in_r²SCAN": 5.3, "change_of_the_vacuum_level_from_the_clean_face's_in_r²SCAN_eV": 1.57}, "lines": [{"line": "Hf 4f7/2", "atom": "Hf1", "which_is": "Hf in Cl3Hf, bonded to 3 Cl, and to 2 N of the surface", "atoms_like_it_with_itself": 1, "bond_lengths_ang": {"Cl": [2.35, 2.44, 2.45], "surface N": [1.94, 2.29]}, "height_over_the_clean_face's_outermost_heavy_atom_ang": 1.3, "binding_energy_eV": {"r²SCAN": 20.53, "HSE06": 20.54, "PBEsol": 20.15}, "shifts": [{"from": "free HfCl4's Hf bonded to 4 Cl", "eV": {"r²SCAN": -3.74, "HSE06": -3.73, "PBEsol": -3.74}, "initial-state_part_in_r²SCAN_eV": -2.44, "final-state_part_in_r²SCAN_eV": -1.3}], "in_r²SCAN": {"bader_charge_without_and_with_the_hole_e": [2.36, 2.37], "species'_gain_of_bader_electrons_with_the_hole": 0.47, "correction_for_the_hole's_images_already_included_eV": 4.03}}, {"line": "Cl 2p3/2", "atom": "Cl2", "which_is": "Cl in Cl3Hf, bonded to Hf", "atoms_like_it_with_itself": 3, "bond_lengths_ang": {"Hf": [2.45]}, "hydrogen_bonds": ["accepted from N, 2.44 Å from the H"], "height_over_the_clean_face's_outermost_heavy_atom_ang": 1.3, "binding_energy_eV": {"r²SCAN": 202.74, "HSE06": 202.77, "PBEsol": 202.75}, "shifts": [{"from": "free HfCl4's Cl bonded to Hf", "eV": {"r²SCAN": -3.39, "HSE06": -3.38, "PBEsol": -3.39}, "initial-state_part_in_r²SCAN_eV": -2.15, "final-state_part_in_r²SCAN_eV": -1.24}], "in_r²SCAN": {"bader_charge_without_and_with_the_hole_e": [-0.7, 0.03], "species'_gain_of_bader_electrons_with_the_hole": 0.18, "range_of_the_like_atoms'_initial-state_shifts_from_this_one_eV": [-0.19, 0.02], "correction_for_the_hole's_images_already_included_eV": 4.03}}, {"line": "N 1s", "atom": "N3", "which_is": "surface N bonded to 2 H and Ga, and to Hf of the species", "atoms_like_it_with_itself": 1, "bond_lengths_ang": {"H": [1.02, 1.02], "Ga": [1.97], "species Hf": [2.29]}, "height_over_the_clean_face's_outermost_heavy_atom_ang": 0.1, "binding_energy_eV": {"r²SCAN": 403.0, "HSE06": 403.09, "PBEsol": 402.95}, "shifts": [{"from": "the substrate's own line", "eV": {"r²SCAN": 1.93, "HSE06": 1.91, "PBEsol": 1.72}, "initial-state_part_in_r²SCAN_eV": 0.65, "final-state_part_in_r²SCAN_eV": 1.28}], "in_r²SCAN": {"bader_charge_without_and_with_the_hole_e": [-1.4, -1.35], "correction_for_the_hole's_images_already_included_eV": 3.83}}, {"line": "N 1s", "atom": "N4", "which_is": "surface N bonded to H and Ga, and to Hf of the species", "atoms_like_it_with_itself": 1, "bond_lengths_ang": {"H": [1.03], "Ga": [1.89], "species Hf": [1.94]}, "hydrogen_bonds": ["accepted from N, 2.30 Å from the H", "donated to N, 2.06 Å from the H"], "height_over_the_clean_face's_outermost_heavy_atom_ang": 0.0, "binding_energy_eV": {"r²SCAN": 400.85, "HSE06": 400.92, "PBEsol": 400.96}, "shifts": [{"from": "the substrate's own line", "eV": {"r²SCAN": -0.22, "HSE06": -0.26, "PBEsol": -0.28}, "initial-state_part_in_r²SCAN_eV": -0.85, "final-state_part_in_r²SCAN_eV": 0.63}], "in_r²SCAN": {"bader_charge_without_and_with_the_hole_e": [-1.53, -1.32], "correction_for_the_hole's_images_already_included_eV": 3.86}}], "agreement_of_the_functionals": {"shifts_whose_sign_they_agree_on": 4, "shifts_whose_sign_they_disagree_on": 0, "their_mean_span": "0.07 eV, or 3% of the shifts' mean size"}, "clean_face's_top_atoms'_binding_energies_in_r²SCAN_eV": ["N bonded to 2 H and Ga, 0.0 Å deep: 401.96", "N bonded to H and 3 Ga, 1.8 Å deep: 401.97", "N bonded to 4 Ga, 2.7 Å deep: 401.12"], "structure": {"about": "In Å, with z along the outward normal. The atoms with lines are numbered, and the rest of the species and the slab's nearest atoms follow.", "cell_ang": [[10.845, 0.0, 0.0], [-4.937, 9.095, 0.0], [0.0, 0.0, 27.0]], "atoms": ["Hf1 0.00 0.00 0.00", "Cl2 1.82 -1.64 0.02", "N3 1.59 1.15 -1.18", "N4 -1.16 -0.77 -1.36", "Cl -0.94 2.26 0.07", "Cl -0.81 -0.63 2.11", "H 1.58 2.09 -0.79", "H 2.52 0.78 -1.01", "H -1.88 -1.48 -1.17", "Ga -1.41 -0.12 -3.11", "Ga 1.38 1.46 -3.11", "H -0.03 -2.57 -2.24", "H 2.76 -1.18 -2.19", "H -3.04 3.41 -0.88", "H 3.86 2.47 -0.62", "H -2.44 1.88 -2.19", "H -1.33 4.78 -0.96", "H -3.77 4.84 -0.62", "H 0.27 3.52 -2.24", "H -3.88 -1.49 -0.60", "H -0.56 6.16 -0.68", "N -3.80 -2.20 -1.32", "N 0.46 3.16 -3.18", "N -2.52 -1.39 -4.05", "N 0.14 -2.92 -3.18", "N 0.30 0.14 -4.01", "N 4.56 2.26 -1.32", "N -2.32 1.62 -3.17", "N 3.08 1.66 -4.01", "N 2.94 -1.40 -3.17"]}, "run_times": ["the ground state of a slab in VASP, in PBEsol and then r²SCAN and then HSE06, with its answer to a field (147 atoms): 2,531 s on 16 vCPUs (AMD EPYC).", "a core hole of a slab in VASP, in PBEsol and then r²SCAN and then HSE06, 4 runs (147 atoms): 1,916 to 2,240 s each on 16 vCPUs (AMD EPYC)."]}